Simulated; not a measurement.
{"formula": "CaIr6In6", "space_group": "Immm", "property": "Mössbauer parameters", "of": {"nucleus": "193Ir"}, "method": {"name": "r²SCAN", "program": "dft", "known_error": "These runs use's own PAW data, which differ from the ground state's."}, "notes": ["Spin–orbit coupling is left out, which can move the gradients at and beside Ir and In. In our tests it moved some heavy elements' by next to nothing, and Bi's in Bi₂Se₃ by over half."], "values": {"sites": {"Ir1": {"isomer_shift_mm_per_s": -0.79, "quadrupole_splitting_mm_per_s": -3.35, "Vzz_1e21_V_per_m2": -21.5, "asymmetry": 0.21, "Vzz_axis": "along c"}, "Ir2": {"isomer_shift_mm_per_s": -0.81, "quadrupole_splitting_mm_per_s": -3.25, "Vzz_1e21_V_per_m2": -21.0, "asymmetry": 0.16, "Vzz_axis": "at 51° to its shortest bond (to In)"}}, "mean_isomer_shift_mm_per_s": -0.8}, "structure": {"cell": {"a": 5.591, "b": 8.945, "c": 9.646}, "sites": [["Ca", "2a", 0, 0, 0], ["Ir", "4h", 0, 0.2571, 0.5], ["Ir", "8k", 0.25, 0.25, 0.25], ["In", "4g", 0, 0.3368, 0], ["In", "4i", 0, 0, 0.3393], ["In", "4j", 0.5, 0, 0.1738]], "relaxed_in": "r²SCAN", "starting_structure": "a calculated one from the Alexandria database"}, "ground_state": {"method": "r²SCAN", "program": "dft", "energy_above_hull_meV_per_atom": 65, "magnetic_order": "none"}, "notes_on_the_results": {"notes": ["The parameters are for atoms at rest. Velocities are for the γ ray of 73 keV. The splitting has the sign of eQVzz, for the ground level's tabulated quadrupole moment Q of +751 mb (Stone, IAEA, INDC(NDS)-0833, 2021). A site's number counts its element's sites in the structure's order.", "By Löwdin's projections in the DFT code, Ir1's d orbitals hold 8.12 electrons, and dxy + dx²−y² − (dxz + dyz)/2 − dz² is +0.19, with z along the axis of Vzz; Ir2's d orbitals hold 8.13 electrons, and dxy + dx²−y² − (dxz + dyz)/2 − dz² is +0.19, with z along the axis of Vzz. These counts move charge from anions to cations, so they compare only between sites with like neighbours, and to about 0.03 electron. A positive imbalance makes Vzz more positive, but uneven p orbitals, which aren't counted, often outweigh it.", "The isomer shift is against Ir metal, from the density at the nucleus by a straight line that is fitted to the measured shifts of 7 sites. So few sites make the known error itself unsure, and five of them are complex ions, which we calculated in salts of our own choice."]}, "run_times": {"this_property": ["r²SCAN single point with electric field gradients (13 atoms, 768 k-points): 76 s on 4 vCPUs (Intel Xeon).", "r²SCAN single point with electric field gradients on a coarser k-mesh as a check (13 atoms, 360 k-points): 60 s on 4 vCPUs (Intel Xeon).", "r²SCAN single point (13 atoms, 360 k-points): 20 s on 16 vCPUs (Intel Xeon).", "Together these used 14 vCPU-minutes."]}}